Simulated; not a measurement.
{"formula": "Na4NiPoO6", "space_group": "P-1", "property": "Bader charges", "method": {"name": "r²SCAN+U (U = 2.4 eV on Ni), with Bader's analysis of the density", "program": "our DFT code", "known_error": "In our tests on over 100 crystals, our DFT code's and VASP's mean charges of an element differed by 0.01 e in the median, and by about 0.3 e at most, in perchlorates, where our DFT code's match a calculation with all the electrons."}, "notes": ["Sites are numbered by element in the order of the structure's list, and are given only where an element's atoms differ by 0.05 e or more.", "A Bader charge is not an oxidation state: in a salt it's usually smaller, and in an alloy it also counts how the atoms share the space.", "Our own script averages the atoms' charges, and gives any maximum of the density on a bond between two like atoms of a non-metal or metalloid to those atoms.", "The values leave out spin–orbit coupling.", "The remaining notes are on the crystal's structure and ground state.", "Nearly all the compounds of Po from which the hull is built are copies of like elements' compounds, so a missing competing phase is likelier than usual.", "In our tests on oxides of divalent Mn or Ni, the gap in r²SCAN with a U was mostly too narrow, by up to 1.8 eV.", "r²SCAN+U can choose the wrong magnetic order, or give one to a crystal that really has none."], "caution": "The crystal's structure or ground state is in some doubt; see the notes after the results.", "values": {"mean_charges_e": {"Na": 0.87, "Ni": 1.3, "Po": 2.89, "O": -1.27}, "charges_of_unlike_sites_e": {"O1": -1.28, "O2": -1.26, "O3": -1.29, "O4": -1.3, "O5": -1.24, "O6": -1.28}, "mean_basin_volumes_Å3": {"Na": 7.9, "Ni": 9.4, "Po": 12.0, "O": 15.0}}, "structure": {"cell": {"a": 5.485, "b": 5.703, "c": 9.682, "alpha": 73.42, "beta": 89.85, "gamma": 80.9}, "sites": [["Na", "1a", 0, 0, 0], ["Na", "1f", 0.5, 0, 0.5], ["Na", "2i", 0.0077, 0.9951, 0.6564], ["Na", "2i", 0.2481, 0.4965, 0.9189], ["Na", "2i", 0.4783, 0.9946, 0.832], ["Ni", "2i", 0.2499, 0.4977, 0.5818], ["Po", "2i", 0.2516, 0.5057, 0.2547], ["O", "2i", 0.0971, 0.2826, 0.7674], ["O", "2i", 0.1191, 0.2999, 0.4504], ["O", "2i", 0.1482, 0.2751, 0.1504], ["O", "2i", 0.3578, 0.7335, 0.0708], ["O", "2i", 0.3831, 0.7026, 0.3844], ["O", "2i", 0.399, 0.7069, 0.6975]], "relaxed_in": "r²SCAN+U (U = 2.4 eV on Ni)", "starting_structure": "a guess, made by putting other elements into another crystal's structure, with its cell estimated from like compounds, by learned potentials and a fit to DFT's volumes"}, "ground_state": {"method": "r²SCAN+U", "program": "our DFT code", "energy_above_hull_meV_per_atom": 0, "magnetic_order": "ferromagnetic", "kind_of_order_is_decided_in_this_method": false}, "notes_on_the_results": {"notes": ["The remaining notes are on the crystal's structure and ground state.", "The magnetic order is undecided, since the lowest states are too close to rank with confidence.", "The gap depends on the order: in r²SCAN+U and on the same k-points, another state, with opposed spins and no net moment, has a gap that is 0.08 eV wider."]}, "run_times": {"this_property": ["Our DFT code, r²SCAN+U single point with Bader charges (24 atoms, 168 k-points, spin-polarised): 89 s on 16 vCPUs (Intel Xeon)."]}}